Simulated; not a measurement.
{"step": "Cu(cod)* → Cu* + cod*", "abbreviations": {"cod": "1,5-cyclooctadiene, C8H12"}, "face": "θ-CuAl₂(101)", "about": "Part of a network of reactions for the thermal atomic layer deposition of CuAl2 on itself. The slab was cut from the crystal at rev-vdW-DF2's lattice (a = 6.044, c = 4.870 Å), and is 6.3 Å thick, with its lowest 42% of atoms held and Al and Cu outermost. In rev-vdW-DF2 its surface energy is 20% above that of the lowest face that was tried, (001), at chemical potentials midway between those of the film's equilibria with its two neighbouring solids. In rev-vdW-DF2's tests of this slab with Cl, CO and an adatom, a finer k-mesh than the energies' moved an energy of adsorption by up to 0.03 eV (2.5%), a wider cell (where the site was the same) by 0.01 eV (1.1%), and more held layers by 0.11 eV (10.4%), where the percentages are of those energies' mean size. By rev-vdW-DF2's static energies this ending would take up more Al even at the film's Al-poor limit, so a lone fragment here binds to a face that would probably be partly covered. The film is taken to be this form of the crystal, though it may grow in another, or be amorphous.", "method": "Plane-wave PAW DFT in our DFT code. rev-vdW-DF2 made the structures and vibrations, from starts that learned potentials proposed, and r²SCAN+rVV10, optB88-vdW and RPBE are single points on those structures. optB88-vdW is close kin to rev-vdW-DF2, so their agreement shows little, and RPBE has no dispersion, so it binds large fragments too weakly. A star marks what is adsorbed. Each fragment is alone in its cell on a clean face, where a film that grows is crowded and rough. Energies are electronic, with no zero-point energy unless they say so. The slab is Al48Cu24, with its lowest 30 atoms held, in a cell of 1.41 nm² by 25 Å, with a dipole correction. Its k-mesh is 2×2 shifted for structures and 3×3 shifted for energies, which are extrapolated from a Gaussian smearing of 0.2 eV. Each energy had a search for lower electronic states. rev-vdW-DF2's also tested for a magnet, and the other methods have spin only where it found one. Wavenumbers are with the slab held still, so by the reduced mass the stretch of a bond to one of its atoms is too low, by up to about half where that atom is much the lighter. Reactants and products are each at their lowest found, and apart, from runs that aren't among those timed here. Atoms count as bonded within 1.22 times the sum of their covalent radii plus 0.1 Å, and hollows of different stacking aren't told apart.", "search": "The learned potential PET-MAD began 32 scans, and refined the lowest, which it also tried at 24 other places. Another learned potential climbed from 32 copies of the lowest tops. DFT tried 4 of the lowest paths, and a lower one may exist. Moves between sites and conformers are taken to be faster than the step. One calculator jumped between all these structures, which is the likely cause of any warning on its trajectory's energy.", "known_errors": ["Against 15 barriers of small molecules on Ru, Rh, Ir and NiAl, derived from measurements (three are those of functionals that match molecular beams, one of them RPBE), the mean absolute error was 0.41 eV (46% of the mean size) in rev-vdW-DF2, 0.50 (55%) in r²SCAN+rVV10, 0.35 (39%) in optB88-vdW and 0.16 (18%) in RPBE. On average rev-vdW-DF2 put the 7 from the gas 0.56 eV (77%) too low, the 5 splittings on the surface 0.29 eV (31%) too low and the 3 recombinations 0.28 eV (22%) too high. In rev-vdW-DF2, 29 differences between them of over 0.2 eV (0.87 on average) were 58% off, and 86% had the right sign. So rev-vdW-DF2 missed our pass mark (0.2 eV and 25%, with differences under 50% off and 85% right in sign). RPBE met it. Trends between faces are barely tested. No measured case had a halogen, a precursor or a large ligand, or was on Mo or a silicide.", "In all 26 whole reactions that were checked against tabulated enthalpies (of metal halides, carbonyls and RuO₄), all four methods put the way from the gaseous precursor to the film too far uphill, by a mean 1.6 to 1.9 eV a molecule (47% to 57% of the mean size). Their spread doesn't show this error, and how it's shared among the steps is unknown.", "A random 162 steps were searched again on PET-MAD alone, about three times as hard and from another seed. In rev-vdW-DF2 its top was over 0.1 eV lower (about 14% of a typical barrier) in 24, and that much higher in 11. Only 10 of the lower ones were converged saddles that lead to the products, and those were at most 0.5 eV lower.", "As a test of the program alone, VASP made r²SCAN+rVV10 single points on the same structures for 1099 steps of smaller fragments without spin. Its barriers differed from our DFT code's by a mean 0.004 eV (0.6% of their mean size), and by at most 0.03."], "outcome": "The top is a saddle that was converged on DFT's forces, with a negative curvature along its mode. DFT relaxations from its two sides gave the structures before and after it. Those could stop at 0.05 eV/Å, so either may be a shelf and no true minimum. The Cu–C distance is already 2.57 Å in the minimum before this saddle, which is past what counts as a bond. ", "top_above_the_reactants_eV": {"rev-vdW-DF2": 0.11, "r²SCAN+rVV10": 0.15, "optB88-vdW": 0.05, "RPBE": -0.02, "range": "0.17 eV, of values near zero (0.10 eV without RPBE)"}, "reaction_energy_eV": {"rev-vdW-DF2": 0.05, "r²SCAN+rVV10": 0.14, "optB88-vdW": -0.01, "RPBE": -0.08, "range": "0.22 eV, of values near zero (0.15 eV without RPBE)", "signs": "differ, but only by RPBE's"}, "rates": {"about": "By transition-state theory, at kT/h over the highest in free energy of the top and the two sides, with no tunnelling, diffusion or count of equivalent paths. Where two fragments meet, a constant is per site, and is to be multiplied by both coverages. The adsorbate's atoms vibrate harmonically on a rigid slab, with imaginary modes and those under 50 cm⁻¹ raised to that, which understates the entropy of what is loosely bound.", "°C": [200, 300, 400], "forward": {"rev-vdW-DF2_zero_point_change_to_the_top_eV": 0.0, "rev-vdW-DF2_prefactor_over_the_top_at_300_°C_per_s": "3.4e+12", "log10_rate_constant_per_s": {"rev-vdW-DF2": [11.3, 11.5, 11.7], "r²SCAN+rVV10": [10.9, 11.2, 11.4], "optB88-vdW": [11.9, 12.0, 12.1], "RPBE": [12.7, 12.7, 12.7], "range": [1.8, 1.5, 1.3], "range_without_RPBE": [1.0, 0.8, 0.7]}}, "backward": {"rev-vdW-DF2_zero_point_change_to_the_top_eV": 0.0, "rev-vdW-DF2_prefactor_over_the_top_at_300_°C_per_s": "9.7e+11", "log10_rate_constant_per_s": {"rev-vdW-DF2": [11.3, 11.4, 11.5], "r²SCAN+rVV10": [11.9, 11.9, 11.9], "optB88-vdW": [11.3, 11.4, 11.5], "RPBE": [11.3, 11.4, 11.5], "range": [0.6, 0.5, 0.4], "range_without_RPBE": [0.6, 0.5, 0.4]}}}, "in_rev-vdW-DF2": {"apart": {"Cu(cod)*": "Cu to 5 Al and 1 Cu", "Cu*": "Cu to 5 Al and 1 Cu", "cod*": "no bond to the slab"}, "along_the_path": {"before": {"eV_against_the_top_on_the_structures_mesh": -0.07, "parting_Cu1–C12_Å": 2.57, "bonded": "Cu to 5 Al and 1 Cu"}, "top": {"eV_against_the_top_on_the_structures_mesh": 0.0, "parting_Cu1–C12_Å": 3.16, "bonded": "Cu to 4 Al and 1 Cu"}, "after": {"eV_against_the_top_on_the_structures_mesh": 0.0, "parting_Cu1–C12_Å": 3.31, "bonded": "Cu to 5 Al and 2 Cu"}}, "at_the_top": {"bonds_to_the_slab_Å": {"Cu1–Al(s)": [2.37, 2.42, 2.52, 2.74], "Cu1–Cu(s)": [2.69]}, "own_bonds_Å": {"C2–C4": 1.35, "C4–C6": 1.51, "C6–C9": 1.54, "C9–C12": 1.5, "C12–C14": 1.34, "C14–C16": 1.51, "C2–C19": 1.5, "C16–C19": 1.54}, "bader_charge_e": -0.9, "bader_charges_e": {"Cu1": -0.87, "C2": -0.12, "C4": -0.09, "C6": 0.05, "C9": 0.04, "C12": -0.07, "C14": -0.04, "C16": 0.06, "C19": 0.04}, "work_function_eV": {"clean": 4.6, "with_it": 3.85}, "d_band_centre_of_the_bonded_atoms_when_clean_eV": -3.77, "largest_move_of_a_slab_atom_Å": 0.71, "wavenumbers_cm-1": "38 43 50 60 74 76 101 109 150 176 228 239 266 309 337 448 498 638 661 710 716 790 818 826 884 892 965 976 984 993 1004 1061 1082 1146 1178 1195 1226 1257 1265 1302 1307 1342 1352 1388 1392 1399 1407 1436 1471 1609 1650 2867 2880 2911 2912 2956 2959 2981 2984 2989 3008 3016 3034", "structure_Å": "Cu1 0.00 0.00 -0.08; C2 -2.92 -1.91 2.84; H3 -3.80 -2.18 2.24; C4 -1.96 -2.86 2.94; H5 -2.15 -3.78 2.38; C6 -0.72 -2.88 3.81; H7 -0.98 -2.55 4.82; H8 -0.40 -3.93 3.90; C9 0.50 -2.09 3.29; H10 0.85 -2.57 2.35; H11 1.33 -2.22 4.00; C12 0.34 -0.63 3.00; H13 1.15 -0.21 2.38; C14 -0.62 0.24 3.38; H15 -0.53 1.26 3.01; C16 -1.82 -0.02 4.25; H17 -1.58 -0.68 5.09; H18 -2.13 0.94 4.70; C19 -3.04 -0.56 3.48; H20 -3.32 0.16 2.68; H21 -3.92 -0.59 4.15; Cu(s) 0.01 -1.66 -2.19; Al(s) 1.11 0.73 -2.04; Al(s) -1.00 2.23 -0.68; Al(s) 2.05 -1.72 -0.70; Al(s) -1.71 -1.65 0.37"}}, "doubts": ["Some of these results are doubtful; see the notes after them."], "notes_on_the_results": {"doubts": ["On a rigid slab the saddle has no imaginary mode, so its lowest one is left out of the rates."]}, "run_times": ["a search for a fragment's poses with the learned potential PET-MAD (93 atoms): 812 s on 16 vCPUs (AMD EPYC).", "a search for a step's saddles with the learned potential PET-MAD (93 atoms): 1,750 s on 16 vCPUs (Intel Xeon).", "rev-vdW-DF2 search for a saddle and its ends in our DFT code, with the learned potential PET-MAD choosing the steps, 5 runs (93 atoms): 537 to 1,816 s each on 16 vCPUs (Intel Xeon).", "rev-vdW-DF2 relaxation of a slab in our DFT code (72 atoms): 53 s on 16 vCPUs (Intel Xeon).", "rev-vdW-DF2 single point on a slab in our DFT code, with a search for lower electronic states, 3 runs (72 to 93 atoms): 18 to 295 s each on 16 vCPUs (AMD EPYC, Intel Xeon).", "r²SCAN+rVV10 single point on a slab in our DFT code, with a search for lower electronic states, 2 runs (72 to 93 atoms): 257 to 322 s each on 16 vCPUs (Intel Xeon).", "optB88-vdW single point on a slab in our DFT code, with a search for lower electronic states, 2 runs (72 to 93 atoms): 32 to 125 s each on 16 vCPUs (Intel Xeon).", "RPBE single point on a slab in our DFT code, with a search for lower electronic states, 2 runs (72 to 93 atoms): 27 to 70 s each on 16 vCPUs (AMD EPYC, Intel Xeon).", "searches for saddles and their ends with a learned potential, and not DFT (93 atoms): 38 s on one shared H100.", "rev-vdW-DF2 force constants of an adsorbate by finite differences in our DFT code, 4 runs (93 atoms): 431 to 1,001 s each on 16 vCPUs (AMD EPYC, Intel Xeon)."]}